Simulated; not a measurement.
{"formula": "FeGe(OH)6", "space_group": "P-1", "property": "the elastic constants, and the bulk, shear and Young's moduli", "method": {"name": "small strains, starting from the crystal as relaxed in vdW-DF2", "program": "VASP 6.6.1", "run_in": "vdW-DF2", "as_run": ["VASP strained the relaxed crystal, in vdW-DF2."], "in_general": "The cell is strained slightly along each independent direction, its atoms are relaxed, and the elastic constants are read from the stresses, in the ground state's own method and magnetic order. The moduli are Hill's means for a dense polycrystal at 0 K. They say how a perfect crystal gives at first, and nothing of when it yields or breaks. Our DFT code, VASP or ABINIT gives the forces and stresses, and our own scripts fit the constants to them. Outside our DFT code they also relax the atoms, and they correct VASP's stress for its cutoff.", "caveats": ["The real crystal is in P4₂/n, with its H disordered. This is an ordered model of it."]}, "notes": ["VASP strained the relaxed crystal, in vdW-DF2."], "structure": {"cell": {"a": 7.684, "b": 7.764, "c": 7.788, "alpha": 90.18, "beta": 90.28, "gamma": 90.33}, "sites": [["Fe", "1a", 0, 0, 0], ["Fe", "1e", 0.5, 0.5, 0], ["Fe", "1f", 0.5, 0, 0.5], ["Fe", "1g", 0, 0.5, 0.5], ["Ge", "1b", 0, 0, 0.5], ["Ge", "1c", 0, 0.5, 0], ["Ge", "1d", 0.5, 0, 0], ["Ge", "1h", 0.5, 0.5, 0.5], ["O", "2i", 0.0569, 0.4286, 0.7657], ["O", "2i", 0.0719, 0.0723, 0.7316], ["O", "2i", 0.08, 0.7362, 0.94], ["O", "2i", 0.084, 0.7645, 0.5503], ["O", "2i", 0.2345, 0.0645, 0.4206], ["O", "2i", 0.238, 0.4376, 0.0738], ["O", "2i", 0.2623, 0.0787, 0.0581], ["O", "2i", 0.2654, 0.4244, 0.4305], ["O", "2i", 0.4156, 0.5528, 0.7341], ["O", "2i", 0.4214, 0.9434, 0.7633], ["O", "2i", 0.4311, 0.7669, 0.0706], ["O", "2i", 0.44, 0.7354, 0.4315], ["H", "2i", 0.0636, 0.3009, 0.7596], ["H", "2i", 0.0921, 0.7385, 0.8143], ["H", "2i", 0.1951, 0.0383, 0.74], ["H", "2i", 0.2052, 0.762, 0.5097], ["H", "2i", 0.2381, 0.0575, 0.294], ["H", "2i", 0.24, 0.4411, 0.2011], ["H", "2i", 0.2606, 0.2064, 0.0557], ["H", "2i", 0.2623, 0.2974, 0.4375], ["H", "2i", 0.2946, 0.5108, 0.7357], ["H", "2i", 0.3059, 0.7585, 0.0414], ["H", "2i", 0.4065, 0.8174, 0.7606], ["H", "2i", 0.4372, 0.7377, 0.3049]], "relaxed_in": "vdW-DF2", "starting_structure": "one from the Crystallography Open Database (Ross et al., American Mineralogist, 1988), to which we added H by geometry"}, "values": {"bulk_modulus_in_GPa": null, "shear_modulus_in_GPa": null, "Young's_modulus_in_GPa": null}, "notes_on_the_results": {"notes": ["Stiffness: no result. A strained cell's calculation didn't finish."]}, "run_times": {"this_calculation": ["The learned potential PET-OMat, finite-difference Hessian to precondition DFT's relaxation, 8 runs (56 atoms): 74 s to 1.8 min each on 4 vCPUs (AMD EPYC), summing to 12 min.", "VASP, vdW-DF2 relaxation in a fixed cell for the elastic constants, unfinished (56 atoms, 6×6×6 k-mesh, spin-polarised): 5.0 h on 32 vCPUs (AMD EPYC).", "Together these used 161 vCPU-hours."]}}